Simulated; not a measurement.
{"molecule": "PdF4", "what": "How palladium tetrafluoride ionises, takes up an electron and breaks into ions, in the gas", "formula": "F4Pd", "about": "Each species is calculated as one molecule in vacuum, in its lowest form found. Molecules are chosen to fill series, and some have never been made.", "series": ["The ions of MF4, in the gas", "The ions of PdFₙ, in the gas", "Ions by the loss of F from MF4, in the gas", "Ions by the loss of F from PdFₙ, in the gas"], "method": {"program": "PySCF 2.15.1, with density fitting. Our own code converges most of its orbitals, by direct minimisation, moves the atoms, and does some of its sums in a faster order.", "structures": "Relaxed in ωB97X-D3(BJ) and def2-TZVP (def2-SVP on C and H past 12 atoms), with core potentials beyond Kr, and with diffuse s and p functions for an anion. Differences of its forces gave the harmonic vibrations. Hirshfeld's charges and spins rest on spherical, spin-restricted Hartree–Fock atoms in their ground configurations, with fractional fillings.", "search": "A neutral's shapes, conformers and spins were searched with the learned potential OrbMol-v2, and then with DFT. Each ion was relaxed in its likely spins, first in def2-SVP, from the neutral's structure, from forms that the potential proposed and, with up to 8 atoms, from stretched and bent ones. It's the lowest form that any start reached, even if its bonds changed. Other isomers weren't searched for, and may lie lower.", "energies": "Differences of single points on those structures, with all electrons and scalar relativity (X2C), in x2c-TZVPPall with diffuse s, p and d functions (on H, x2c-TZVPall with a diffuse s). Each electronic state is the lowest found in ωB97X-D3(BJ), and the other methods start from it. Open shells are unrestricted, and so is a singlet where that was found to lower it. The main method is ωB97M-V, whose VV10 term is added after convergence, and B2GP-PLYP is a double hybrid. Each species has the spin that is lowest in ωB97M-V, unless all three other functionals put another lower. PBE0, and r²SCAN more so, tend to spread a hole or an extra electron too widely, which makes such ions too stable. An anion counts only if it holds its electron, in ωB97M-V and at its own structure, since the energy of one that doesn't depends on the basis.", "CCSD(T)": "On BHandHLYP's determinant of the same state, in x2c-QZVPPall with diffuse s to f functions (on H, x2c-TZVPPall with diffuse s and p). The empty orbitals are cut to the natural ones with fillings over about 10⁻⁴, and MP2 adds the rest. The valence is correlated, with the outer core of groups 1 to 12 and the filled d shell of groups 13 and 14. It isn't extrapolated to a complete basis.", "shared_terms": "Every method's value includes the same spin–orbit shift, from two-component X2C with Boettger's screening, in a split-valence basis, with 30% exact and 70% non-collinear Slater exchange, whose spin part is scaled where a transition metal's spin would otherwise change. In tests that scaling itself lowered a state by up to 0.14 eV (2% of an ionisation energy), and which states had it isn't recorded. The shift can also miss much of a degenerate level's lowering, which matters most in small radicals of heavy metals. Adiabatic values and thresholds are for 0 K, with the same unscaled zero-point energies. Vertical ones have none. An affinity is positive where the anion lies below the neutral."}, "checks_against_measurements": ["On 24 measured vertical ionisation energies of transition metals' compounds (d⁰ and d¹⁰ halides and oxides, metallocenes and two carbonyls), ωB97M-V is off by a mean of 0.22 eV (2.3%), which passes the limit of 5% that was set beforehand, as do its trends. It had no case like this one, so this counts as unchecked.", "On 23 measured adiabatic ionisation energies of transition metals' compounds (small oxides, carbonyls, Cp compounds and three monofluorides), ωB97M-V is off by a mean of 0.22 eV (2.9%), which passes the limit of 5% that was set beforehand, as do its trends. It had no case like this one, so this counts as unchecked.", "On 36 measured adiabatic electron affinities of transition metals' compounds (mostly oxides and carbonyls, with only two halides), ωB97M-V is off by a mean of 0.20 eV (9.8%), which passes the limit of 12% that was set beforehand, as do its trends. It had no case like this one, so this counts as unchecked.", "On 14 measured vertical detachment energies (two thirds of them of metal halides' closed-shell anions), ωB97M-V is off by a mean of 0.13 eV (2.7%), but that is too few to judge. It gave no value for 1 more. Its mean signed error is -2.0%, and its largest is 0.22 eV. Its differences between related molecules are 17% off, and 5 of the 5 that are clearly not zero have the right sign. The other methods' mean errors are PBE0-D3(BJ) 11.1% on 14, r²SCAN-D4 15.0% on 14, B2GP-PLYP-D3(BJ) 5.4% on 14, CCSD(T) 1.2% on 14.", "On 16 measured thresholds of dissociative ionisation (of halomethanes, three hydrides and three carbonyls), ωB97M-V is off by a mean of 0.25 eV (2.1%), which passes the limit of 3% that was set beforehand, as do its trends. It had no case like this one, so this counts as unchecked.", "Vertical affinities and the other thresholds have no check of their own."], "check_of_the_search": "120 of these molecules, of up to 25 atoms, were drawn at random and calculated again from other starts, with twice the search. Of 63 main-group ones, 59 kept their ionisation energies and adiabatic affinity within 0.05 eV (about 0.5% of an ionisation energy), and in 1 a value changed by over 0.2 eV or only one search found the ion. Of 57 with a transition metal, 54 kept their ionisation energies and adiabatic affinity within 0.05 eV (about 0.5% of an ionisation energy), and in none a value changed by over 0.2 eV or only one search found the ion.", "check_in_a_second_code": "Psi4 1.11 repeated ωB97M-V's single points for 56 small molecules drawn at random, from its own first guess and with no search for the electronic state. Of 99 adiabatic ionisation energies and affinities, 88 agree within 0.02 eV (about 0.2% of an ionisation energy, or 1% of an affinity), and 9 differ by over 0.1 eV. In 8 of those Psi4's total energies are the higher, as they would be if it stopped in a higher state. The median difference is 0.3 meV. ", "doubts": ["Some of these results are doubtful; see the notes after them."], "ionisation": {"vertical_ionisation_energy": {"eV": {"ωB97M-V": 13.5, "PBE0-D3(BJ)": 13.07, "r²SCAN-D4": 12.38, "B2GP-PLYP-D3(BJ)": 14.6, "CCSD(T)": 13.67}, "agreement": "They agree on its sign, and span 2.22 eV (16% of ωB97M-V's).", "of_which_eV": {"spin–orbit": 0.04}}, "adiabatic_ionisation_energy": {"the_ion_is": "rearranged", "eV": {"ωB97M-V": 13.06, "PBE0-D3(BJ)": 13.41, "r²SCAN-D4": 13.96, "B2GP-PLYP-D3(BJ)": 13.59, "CCSD(T)": 13.17}, "agreement": "They agree on its sign, and span 0.90 eV (7% of ωB97M-V's).", "of_which_eV": {"zero-point": 0.0, "spin–orbit": -0.01}}, "the_ion's_relaxation_from_the_neutral's_structure_in_ωB97M-V_eV": -0.4, "the_orbital_that_is_emptied_in_ωB97M-V": {"percent_on": {"F 2p": 55, "Pd 4d": 44}, "rms_radius_Å": 1.5, "without_that_electron_it_is_a": "quartet"}, "notes": ["PdF4⁺ has 1 stretched or broken Pd–F bond (3.00 Å) and 1 new F–F contact at a bonding distance (1.39 Å).", "A spectrum is unlikely to show the adiabatic value, since that form is so unlike the neutral, and a barrier may lie between them.", "In the search's def2-SVP, the lowest form with the neutral's bonds is a doublet 0.4 eV higher, which may not be a minimum."]}, "attachment": {"vertical_electron_affinity": {"eV": {"ωB97M-V": 5.8, "PBE0-D3(BJ)": 5.43, "r²SCAN-D4": 4.93, "B2GP-PLYP-D3(BJ)": 5.55, "CCSD(T)": 5.84}, "agreement": "They agree on its sign, and span 0.91 eV (16% of ωB97M-V's).", "of_which_eV": {"spin–orbit": 0.07}}, "adiabatic_electron_affinity": {"eV": {"ωB97M-V": 6.29, "PBE0-D3(BJ)": 5.91, "r²SCAN-D4": 5.48, "B2GP-PLYP-D3(BJ)": 6.03, "CCSD(T)": 6.3}, "agreement": "They agree on its sign, and span 0.82 eV (13% of ωB97M-V's).", "of_which_eV": {"zero-point": 0.0, "spin–orbit": 0.09}}, "anion's_vertical_detachment_energy": {"eV": {"ωB97M-V": 6.53, "PBE0-D3(BJ)": 6.05, "r²SCAN-D4": 5.42, "B2GP-PLYP-D3(BJ)": 6.04, "CCSD(T)": 6.47}, "agreement": "They agree on its sign, and span 1.11 eV (17% of ωB97M-V's).", "of_which_eV": {"spin–orbit": 0.05}}, "the_ion's_relaxation_from_the_neutral's_structure_in_ωB97M-V_eV": -0.48, "the_extra_electron's_orbital_in_the_relaxed_anion_in_ωB97M-V": {"percent_on": {"F 2p": 51, "Pd 4d": 48}, "rms_radius_Å": 1.6, "without_that_electron_it_is_a": "triplet"}}, "breaking": {"a_threshold_is": "The least energy that an electron has to bring, for two parts at rest in their lowest forms. An ion can appear later than that, since no barrier or rate of breaking is calculated, and attachment happens only at the molecule's resonances, which aren't calculated either. A negative threshold means that the step gives out energy. To break a bond into neutrals or an ion pair, an electron usually has to excite the molecule first, which can take several eV more than the energy given. Only the breaks that are listed were calculated, and another, such as one within a ligand or the loss of H2 or HX, may need less.", "breaks": [{"parts": [{"species": "PdF3", "name": "palladium trifluoride", "spins": {"PdF3": "doublet", "PdF3⁺": "singlet", "PdF3⁻": "singlet"}, "in_ωB97M-V_eV": {"adiabatic ionisation energy": 12.55, "adiabatic electron affinity": 4.78}}, {"species": "F", "name": "fluorine atom", "spins": {"F": "doublet", "F⁺": "triplet", "F⁻": "singlet"}, "in_ωB97M-V_eV": {"adiabatic ionisation energy": 17.43, "adiabatic electron affinity": 3.34}}], "thresholds": [{"bond dissociation energy at 0 K": "PdF4 → PdF3 + F", "eV": {"ωB97M-V": 1.41, "PBE0-D3(BJ)": 1.63, "r²SCAN-D4": 2.22, "B2GP-PLYP-D3(BJ)": 1.62, "CCSD(T)": 1.46}, "agreement": "They agree on its sign, and span 0.81 eV (57% of ωB97M-V's).", "of_which_eV": {"zero-point": -0.05, "spin–orbit": -0.01}}, {"dissociative ionisation": "e⁻ + PdF4 → PdF3⁺ + F + 2 e⁻", "eV": {"ωB97M-V": 13.96, "PBE0-D3(BJ)": 14.15, "r²SCAN-D4": 14.52, "B2GP-PLYP-D3(BJ)": 13.97, "CCSD(T)": 13.79}, "agreement": "They agree on its sign, and span 0.73 eV (5% of ωB97M-V's).", "of_which_eV": {"zero-point": -0.04, "spin–orbit": 0.01}, "dissociation_energy_of_PdF4⁺_into_these_in_ωB97M-V_eV": 0.9}, {"dissociative ionisation": "e⁻ + PdF4 → PdF3 + F⁺ + 2 e⁻", "eV": {"ωB97M-V": 18.84, "PBE0-D3(BJ)": 19.06, "r²SCAN-D4": 19.75, "B2GP-PLYP-D3(BJ)": 18.99, "CCSD(T)": 18.78}, "agreement": "They agree on its sign, and span 0.97 eV (5% of ωB97M-V's).", "of_which_eV": {"zero-point": -0.05, "spin–orbit": -0.01}, "dissociation_energy_of_PdF4⁺_into_these_in_ωB97M-V_eV": 5.78}, {"dissociative attachment": "e⁻ + PdF4 → PdF3⁻ + F", "eV": {"ωB97M-V": -3.36, "PBE0-D3(BJ)": -2.84, "r²SCAN-D4": -1.91, "B2GP-PLYP-D3(BJ)": -3.06, "CCSD(T)": -3.31}, "agreement": "They agree on its sign, and span 1.45 eV (43% of ωB97M-V's).", "of_which_eV": {"zero-point": -0.07, "spin–orbit": 0.02}, "dissociation_energy_of_PdF4⁻_into_these_in_ωB97M-V_eV": 2.93}, {"dissociative attachment": "e⁻ + PdF4 → PdF3 + F⁻", "eV": {"ωB97M-V": -1.92, "PBE0-D3(BJ)": -1.59, "r²SCAN-D4": -1.06, "B2GP-PLYP-D3(BJ)": -1.73, "CCSD(T)": -1.88}, "agreement": "They agree on its sign, and span 0.86 eV (45% of ωB97M-V's).", "of_which_eV": {"zero-point": -0.05, "spin–orbit": -0.01}, "dissociation_energy_of_PdF4⁻_into_these_in_ωB97M-V_eV": 4.37}, {"ion pair": "e⁻ + PdF4 → PdF3⁺ + F⁻ + e⁻", "eV": {"ωB97M-V": 10.63, "PBE0-D3(BJ)": 10.93, "r²SCAN-D4": 11.23, "B2GP-PLYP-D3(BJ)": 10.61, "CCSD(T)": 10.45}, "agreement": "They agree on its sign, and span 0.78 eV (7% of ωB97M-V's).", "of_which_eV": {"zero-point": -0.04, "spin–orbit": 0.02}}]}], "notes": ["In ωB97M-V the lowest dissociative ionisation here is e⁻ + PdF4 → PdF3⁺ + F + 2 e⁻, at 13.96 eV. It's the lowest in the other methods too.", "In ωB97M-V the lowest dissociative attachment here is e⁻ + PdF4 → PdF3⁻ + F, at -3.36 eV. It's the lowest in the other methods too."]}, "structures": [{"species": "PdF4", "spin": "triplet", "⟨S²⟩_in_ωB97M-V": 2.01, "spins_relaxed": ["singlet", "triplet", "quintet"], "electronic_energies_of_other_low_spins_over_this_one_eV": {"singlet": {"ωB97M-V": 0.17, "PBE0-D3(BJ)": 0.16, "r²SCAN-D4": 0.16, "B2GP-PLYP-D3(BJ)": 0.24, "note": "This is a mixture of spins (⟨S²⟩ is 1.02 in ωB97M-V), so the pure singlet's gap may differ much. It's probably about twice as large."}}, "starts_relaxed": {"by the learned potential": 42, "by DFT": 15}, "in_ωB97X-D3(BJ)": {"parts": [{"part": "Pd", "count": 1, "Hirshfeld_charge_e": 1.08, "Hirshfeld_spin": 1.07}, {"part": "F", "count": 4, "distances_Å": {"Pd–F": 1.836}, "Hirshfeld_charge_e": -0.27, "Hirshfeld_spin": 0.23}], "angles_degrees": {"F–Pd–F": [92, 159]}, "zero_point_energy_eV": 0.205, "harmonic_wavenumbers_cm⁻¹": "80 99 104 156 248 602 645 685 686", "atoms_Å": "Pd 0.000 0.000 0.000; F -0.372 -0.939 1.533; F -1.736 -0.147 -0.580; F 0.304 1.433 -1.107; F 1.797 -0.346 0.147"}}, {"species": "PdF4⁺", "spin": "doublet", "⟨S²⟩_in_ωB97M-V": 0.76, "spins_relaxed": ["doublet", "quartet", "sextet"], "electronic_energies_of_other_low_spins_over_this_one_eV": {"quartet": {"ωB97M-V": 0.26, "PBE0-D3(BJ)": -0.47, "r²SCAN-D4": -1.64, "B2GP-PLYP-D3(BJ)": 0.8}}, "starts_relaxed": {"by the learned potential": 44, "by DFT": 19}, "in_ωB97X-D3(BJ)": {"parts": [{"part": "Pd", "count": 1, "Hirshfeld_charge_e": 1.16, "Hirshfeld_spin": 0.7}, {"part": "F", "count": 1, "distances_Å": {"Pd–F": 2.257}, "Hirshfeld_charge_e": 0.06, "Hirshfeld_spin": 0.0}, {"part": "F", "count": 1, "distances_Å": {"Pd–F": 2.999}, "Hirshfeld_charge_e": 0.1, "Hirshfeld_spin": 0.0}, {"part": "F", "count": 1, "distances_Å": {"Pd–F": 1.785}, "Hirshfeld_charge_e": -0.16, "Hirshfeld_spin": 0.15}, {"part": "F", "count": 1, "distances_Å": {"Pd–F": 1.801}, "Hirshfeld_charge_e": -0.16, "Hirshfeld_spin": 0.15}], "angles_degrees": {"F–Pd–F": [26, 80, 106, 109, 145, 171]}, "zero_point_energy_eV": 0.206, "harmonic_wavenumbers_cm⁻¹": "36 80 124 151 202 265 676 716 1076", "atoms_Å": "Pd 0.000 0.000 0.000; F -2.149 0.689 -0.006; F -2.932 -0.322 -0.542; F 1.606 -0.774 -0.103; F 0.200 1.646 0.704"}}, {"species": "PdF4⁻", "spin": "doublet", "⟨S²⟩_in_ωB97M-V": 0.75, "spins_relaxed": ["doublet", "quartet"], "starts_relaxed": {"by the learned potential": 40, "by DFT": 16}, "in_ωB97X-D3(BJ)": {"parts": [{"part": "Pd", "count": 1, "Hirshfeld_charge_e": 0.84, "Hirshfeld_spin": 0.75}, {"part": "F", "count": 2, "distances_Å": {"Pd–F": 1.929}, "Hirshfeld_charge_e": -0.51, "Hirshfeld_spin": -0.01}, {"part": "F", "count": 2, "distances_Å": {"Pd–F": 1.867}, "Hirshfeld_charge_e": -0.41, "Hirshfeld_spin": 0.13}], "angles_degrees": {"F–Pd–F": [90, 180]}, "zero_point_energy_eV": 0.207, "harmonic_wavenumbers_cm⁻¹": "61 210 218 249 275 515 583 586 648", "atoms_Å": "Pd 0.000 0.000 0.000; F -0.585 -0.516 1.764; F -1.453 -0.905 -0.746; F 0.586 0.515 -1.765; F 1.451 0.907 0.746"}}], "notes_on_the_results": {"doubts": ["CCSD(T) is unsure, since its triples move it by 0.69 eV for e⁻ + PdF4 → PdF3⁻ + F (and over 0.6 eV for the anion's vertical detachment energy).", "The double hybrid lies 1.10 eV outside the other functionals' range for the vertical ionisation energy. Either side may be wrong, as where one determinant describes a species badly.", "The methods disagree on the spin of PdF4⁺: the quartet is lower in PBE0-D3(BJ) and r²SCAN-D4, by up to 1.64 eV. The relaxed PdF4⁺ is taken as the doublet in every method.", "The methods disagree on the spin of PdF3⁺: the triplet is lower in PBE0-D3(BJ) and r²SCAN-D4, by up to 0.51 eV. The relaxed PdF3⁺ is taken as the singlet in every method.", "In B2GP-PLYP-D3(BJ), PdF4⁺ at the neutral's structure slid away from the electronic state that it started in.", "In PBE0-D3(BJ) and r²SCAN-D4 the adiabatic ionisation energy is above the vertical one, by up to 1.63 eV in electronic energy, which a method's own lowest structures and states couldn't give. These are single points on ωB97X-D3(BJ)'s, so at least one of the two values is poor there."]}, "run_times": ["search over shapes, conformers and spins, with the learned potential OrbMol-v2, 2 runs (4 to 5 atoms): 23 to 25 s each on 4 vCPUs (AMD EPYC).", "ωB97X-D3(BJ) relaxations of a neutral species, with its vibrations, and its single points in four functionals and with spin–orbit coupling, and its ions at that structure, its Hartree–Fock orbitals and its dipole in small fields, in PySCF, 3 runs (1 to 5 atoms): 14 to 1,519 s each on 4 vCPUs (AMD EPYC).", "CCSD(T) in a quadruple-zeta basis, in PySCF, 12 runs (4 to 5 atoms): 125 to 2,030 s each on 16 vCPUs (AMD EPYC, Intel Xeon).", "search over the ions' shapes, conformers and spins, with the learned potential OrbMol-v2, 2 runs (4 to 5 atoms): 37 s each on 4 vCPUs (AMD EPYC).", "ωB97X-D3(BJ) relaxations of a cation, with its vibrations, and its single points in four functionals and with spin–orbit coupling, in PySCF, 3 runs (1 to 5 atoms): 10 to 1,517 s each on 4 vCPUs (AMD EPYC).", "ωB97X-D3(BJ) relaxations of an anion, with its vibrations, and its single points in four functionals and with spin–orbit coupling, in PySCF, 3 runs (1 to 5 atoms): 13 to 1,209 s each on 4 vCPUs (AMD EPYC).", "CCSD(T) in a quadruple-zeta basis, in PySCF, 3 runs (1 atoms): 7 to 8 s each on 4 vCPUs (AMD EPYC)."]}